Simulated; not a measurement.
{"formula": "K3Sc2NpTe6", "space_group": "C2/m", "property": "Mössbauer parameters", "of": {"nucleus": "237Np"}, "method": {"name": "r²SCAN+rVV10", "program": "dft", "known_error": "In our tests its isomer shifts missed 6 measured ones by 6 mm/s on average, of a range of 92."}, "notes": ["The parameters are for atoms at rest. They are calculated with harder PAW data than usual. Velocities are for the γ ray of 59.54 keV. The coupling is eQVzz, for the ground level's tabulated quadrupole moment Q of +3886 mb (Stone, IAEA, INDC(NDS)-0833, 2021).", "The isomer shift is against NpAl₂, from the density at the nucleus by a straight line that is fitted to the measured shifts of 6 sites. So few sites, of which only one is in a metal, make the known error itself unsure. The one of Np(VI) was missed by 16 mm/s when it was left out of the fit. We haven't compared this nucleus's calculated couplings with measured ones.", "Spin–orbit coupling is left out, which can move the gradients at and beside Np and Te. In our tests it moved some heavy elements' by next to nothing, and Bi's in Bi₂Se₃ by over half.", "The gradients are those of the magnetic state, whose order, uneven filling of the orbitals or slight distortion can give a site a gradient or an asymmetry that the structure's symmetry forbids.", "The remaining notes are on the crystal's structure and ground state.", "A partly filled 5f shell has several states in r²SCAN, and a calculation can end in one that is up to 0.1 eV per atom above the lowest, with another gap and another ranking of the magnetic orders.", "The ground state's moments on neptunium are the spins alone, without the orbital moments that spin–orbit coupling brings. The real moments on neptunium, and their order, may be quite different, or they may vanish.", "The ground state's band edges weren't searched for again with spin–orbit coupling, so its gap with that may be too wide. The ground state's two gaps alone don't show whether spin–orbit coupling has inverted the bands.", "With moments on an open 5f shell, the gap in r²SCAN+rVV10 was typically one to two thirds of HSE06's in our tests, both without spin–orbit coupling, which may narrow them.", "With spin–orbit coupling a gap in r²SCAN+rVV10 is usually too narrow, unless the bands are inverted, so it needn't be nearer the real one than the gap without.", "r²SCAN+rVV10 can choose the wrong magnetic order, or give one to a crystal that really has none."], "caution": "The crystal's structure or ground state is in some doubt; see the notes after the results.", "structure": {"cell": {"a": 7.586, "b": 13.162, "c": 8.472, "beta": 107.51}, "sites": [["K", "2a", 0, 0, 0], ["K", "4g", 0, 0.3391, 0], ["Sc", "4h", 0, 0.1677, 0.5], ["Np", "2d", 0, 0.5, 0.5], ["Te", "4i", 0.2172, 0, 0.7041], ["Te", "8j", 0.2442, 0.3245, 0.7062]], "relaxed_in": "r²SCAN+rVV10", "starting_structure": "a calculated one from the Alexandria database"}, "values": {"sites": {"Np": {"isomer_shift_mm_per_s": 23, "quadrupole_coupling_mm_per_s": null}}}, "ground_state": {"method": "r²SCAN+rVV10", "program": "dft", "energy_above_hull_meV_per_atom": 0, "magnetic_order": "antiferromagnetic"}, "notes_on_the_results": {"notes": ["At Np the calculation gives a quadrupole coupling eQVzz of +9.22 mm/s, from Vzz = +4.71 at 66° to its shortest bond (to Te) and η = 0.73, with Vzz in 10²¹ V/m².", "No quadrupole coupling is given as a value, since the f shell may be partly filled, and this calculation can't be relied on for which of its orbitals are filled.", "No hyperfine field is given, since at Np it usually comes mostly from the 5f electrons' orbital moment, which needs spin–orbit coupling.", "The remaining notes are on the crystal's structure and ground state.", "In its magnetic order, a distortion strains the crystal by up to 0.2%, which is averaged out in the structure that is given."]}, "run_times": {"this_property": ["r²SCAN+rVV10 single point with electric field gradients (24 atoms, 60 k-points, spin-polarised, 800 eV cutoff): 19 min on 32 vCPUs (Intel Xeon)."]}}